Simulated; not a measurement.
{"material": "Zn₀.₈₇₅Mg₀.₁₂₅Se₀.₉₃₇₅Te₀.₀₆₂₅/GaAs₀.₇₅P₀.₁₂₅Sb₀.₁₂₅ on Ge(110)", "family": "junctions between semiconductors of different families", "design": {"substrate": "Ge", "face": "110", "first": "Zn0.875Mg0.125Se0.9375Te0.0625", "second": "GaAs0.75P0.125Sb0.125"}, "junction": "Zn₀.₈₇₅Mg₀.₁₂₅Se₀.₉₃₇₅Te₀.₀₆₂₅/GaAs₀.₇₅P₀.₁₂₅Sb₀.₁₂₅ on Ge(110)", "substrate": "Ge", "face": "110", "method": "VASP. Each layer is strained to the substrate's lattice and relaxed in r²SCAN+rVV10. Its band edges are HSE06's, plus the shift that spin–orbit coupling gives the valence edge in r²SCAN. A superlattice of the two, relaxed in r²SCAN, lines them up. An alloy's conduction edge is the centre of its lowest unfolded valley. Its valence edge comes from the centre of its cell's three top levels, split again by the standard three-band formula, with its parents' calculated splitting under this strain and the cell's own strength of spin–orbit coupling.", "check_against_measurements": {"summary": "Against 14 measured junctions between families, the barrier for holes missed by 0.38 eV on average and by up to 0.75. Ten have germanium or its tin alloy as one side, six of them from one laboratory, and all ten steps came out too large in size. Only two join a III–V to a II–VI, and both came out about 0.2 eV too small. The other two, with silicon and copper chloride, came out 0.6 eV too small, and silicon-rich layers were left out of these rules after that was seen. Ten were measured on (001), where the offset depends on the interface's make-up, and all were calculated on (110). Barriers for electrons missed by 0.34 on average, their changes were no better than predicting none, and the gaps weren't scored.", "properties": {"barrier for holes": {"bar": "missed, with values 0.38 eV off on average against a bar of 0.34, though its error in a change is 0.17 where predicting no change has 0.49", "least_change_taken_as_resolved": "0.65 eV"}}, "failed": {"barrier for electrons": "an error in a change of 0.34 eV, against a bar of 0.17 and 0.33 for predicting no change"}}, "limits": "The atoms are at rest and the interfaces abrupt. Each layer is taken as coherent and uniform, whether or not it could be grown so. This method's gaps are mostly too small, by up to about 0.3 eV in cubic III–V compounds, 0.5 in cubic II–VI ones and 0.9 in ZnO, so it can close a narrow gap that is really open. Real interfaces between families mix and dope each other, which is left out. Against the centre of the top levels in cells of 256 atoms, in r²SCAN without spin–orbit coupling, an alloy's valence edge was mostly within 0.04 eV, but up to 0.12 too low in alloys of very unlike anions, whose highest, partly localised level lay up to 0.18 above it. The small cell also mixes the valleys, so the conduction edge can lie 0.3 eV above the cell's lowest level, and is then uncertain by about 0.1.", "definition": "A barrier is the step in energy that a carrier meets in passing from the first layer into the second, as the mean of the superlattice's two interfaces. For electrons it is the second layer's conduction edge less the first's, and for holes the first layer's valence edge less the second's.", "barriers_eV": {"HSE06": {"electrons": -0.023, "holes": -1.056}, "HSE06 with spin–orbit coupling": {"electrons": -0.023, "holes": -1.047}}, "alignment_as_calculated": "of type I, with both carriers in the second layer, though its smaller barrier is near enough to zero for the method's error to change the type", "first_layer": {"material": "Zn0.875Mg0.125Se0.9375Te0.0625", "cell": "one special quasirandom structure of 32 atoms", "unstrained_a_by_Vegards_law_A": 5.711, "mean_strain_in_plane_percent": -1.07, "strain_along_growth_axis_percent": 0.96, "mean_tensile_stress_in_plane_GPa": -1.2, "mean_bond_lengths_A": {"Mg–Se": 2.523, "Mg–Te": 2.695, "Zn–Se": 2.446, "Zn–Te": 2.574}, "band_gap_eV": {"HSE06": 2.396, "HSE06 with spin–orbit coupling": 2.267}, "HSE06_valleys_above_conduction_edge_eV": {"Γ": [0.0], "L": [1.27, 1.26, 1.14, 1.11], "X": [1.27, 1.26, 1.19], "Δ": [1.4, 1.39, 1.31]}, "splitting_of_top_two_valence_bands_from_its_parents_under_this_strain_eV": 0.071, "small_cells_own_highest_level_above_the_valence_edge_eV": 0.007, "structure_before_relaxing": {"cell_A": [[7.99, 0.0, 0.0], [0.0, 11.3, 0.0], [0.0, 0.0, 8.129]], "symbols": ["Zn", "Se", "Zn", "Se", "Zn", "Te", "Zn", "Se", "Zn", "Se", "Zn", "Se", "Mg", "Se", "Zn", "Se", "Zn", "Se", "Zn", "Se", "Zn", "Se", "Mg", "Se", "Zn", "Se", "Zn", "Se", "Zn", "Se", "Zn", "Se"], "positions_A": [[0.0, 0.0, 1.016], [0.0, 1.412, 3.048], [1.998, 2.825, 3.048], [1.998, 4.238, 1.016], [0.0, 0.0, 5.08], [0.0, 1.412, 7.113], [1.998, 2.825, 7.113], [1.998, 4.238, 5.08], [0.0, 5.65, 1.016], [0.0, 7.062, 3.048], [1.998, 8.475, 3.048], [1.998, 9.888, 1.016], [0.0, 5.65, 5.08], [0.0, 7.062, 7.113], [1.998, 8.475, 7.113], [1.998, 9.888, 5.08], [3.995, 0.0, 1.016], [3.995, 1.412, 3.048], [5.993, 2.825, 3.048], [5.993, 4.238, 1.016], [3.995, 0.0, 5.08], [3.995, 1.412, 7.113], [5.993, 2.825, 7.113], [5.993, 4.238, 5.08], [3.995, 5.65, 1.016], [3.995, 7.062, 3.048], [5.993, 8.475, 3.048], [5.993, 9.888, 1.016], [3.995, 5.65, 5.08], [3.995, 7.062, 7.113], [5.993, 8.475, 7.113], [5.993, 9.888, 5.08]]}, "structure_after_relaxing": {"cell_A": [[7.99, 0.0, 0.0], [0.0, 11.3, 0.0], [0.0, 0.0, 8.154]], "symbols": ["Zn", "Se", "Zn", "Se", "Zn", "Te", "Zn", "Se", "Zn", "Se", "Zn", "Se", "Mg", "Se", "Zn", "Se", "Zn", "Se", "Zn", "Se", "Zn", "Se", "Mg", "Se", "Zn", "Se", "Zn", "Se", "Zn", "Se", "Zn", "Se"], "positions_A": [[0.015, -0.078, 1.111], [0.011, 1.399, 3.057], [2.023, 2.817, 3.048], [2.019, 4.25, 1.038], [0.018, -0.086, 5.002], [0.007, 1.368, 7.133], [2.081, 2.877, 7.153], [2.062, 4.196, 5.085], [0.028, 5.692, 1.042], [0.011, 7.12, 3.012], [2.02, 8.485, 3.045], [2.025, 9.851, 1.036], [0.004, 5.679, 5.096], [0.007, 7.104, 7.2], [2.02, 8.49, 7.148], [2.023, 9.831, 5.08], [3.99, -0.014, 1.038], [4.001, 1.377, 3.051], [5.984, 2.805, 3.033], [5.992, 4.316, 1.105], [3.994, -0.021, 5.078], [3.939, 1.311, 7.14], [5.823, 2.96, 7.136], [5.921, 4.26, 4.993], [3.984, 5.702, 1.047], [3.986, 7.075, 3.057], [5.973, 8.477, 3.042], [5.974, 9.863, 1.034], [3.971, 5.702, 5.068], [4.003, 7.05, 7.135], [5.987, 8.498, 7.147], [5.983, 9.842, 5.079]]}}, "second_layer": {"material": "GaAs0.75P0.125Sb0.125", "cell": "one special quasirandom structure of 32 atoms", "unstrained_a_by_Vegards_law_A": 5.681, "mean_strain_in_plane_percent": -0.55, "strain_along_growth_axis_percent": 0.35, "mean_tensile_stress_in_plane_GPa": -0.9, "mean_bond_lengths_A": {"Ga–As": 2.447, "Ga–P": 2.386, "Ga–Sb": 2.571}, "band_gap_eV": {"HSE06": 1.318, "HSE06 with spin–orbit coupling": 1.197}, "HSE06_valleys_above_conduction_edge_eV": {"Γ": [0.0], "L": [0.32, 0.33, 0.23, 0.24], "Δ": [0.52, 0.5, 0.45], "X": [0.58, 0.56, 0.51]}, "splitting_of_top_two_valence_bands_from_its_parents_under_this_strain_eV": 0.042, "small_cells_own_highest_level_above_the_valence_edge_eV": 0.005, "structure_before_relaxing": {"cell_A": [[7.99, 0.0, 0.0], [0.0, 11.3, 0.0], [0.0, 0.0, 8.061]], "symbols": ["Ga", "As", "Ga", "As", "Ga", "As", "Ga", "P", "Ga", "As", "Ga", "As", "Ga", "As", "Ga", "As", "Ga", "As", "Ga", "As", "Ga", "Sb", "Ga", "Sb", "Ga", "As", "Ga", "As", "Ga", "P", "Ga", "As"], "positions_A": [[0.0, 0.0, 1.008], [0.0, 1.412, 3.023], [1.998, 2.825, 3.023], [1.998, 4.238, 1.008], [0.0, 0.0, 5.038], [0.0, 1.412, 7.053], [1.998, 2.825, 7.053], [1.998, 4.238, 5.038], [0.0, 5.65, 1.008], [0.0, 7.062, 3.023], [1.998, 8.475, 3.023], [1.998, 9.888, 1.008], [0.0, 5.65, 5.038], [0.0, 7.062, 7.053], [1.998, 8.475, 7.053], [1.998, 9.888, 5.038], [3.995, 0.0, 1.008], [3.995, 1.412, 3.023], [5.993, 2.825, 3.023], [5.993, 4.238, 1.008], [3.995, 0.0, 5.038], [3.995, 1.412, 7.053], [5.993, 2.825, 7.053], [5.993, 4.238, 5.038], [3.995, 5.65, 1.008], [3.995, 7.062, 3.023], [5.993, 8.475, 3.023], [5.993, 9.888, 1.008], [3.995, 5.65, 5.038], [3.995, 7.062, 7.053], [5.993, 8.475, 7.053], [5.993, 9.888, 5.038]]}, "structure_after_relaxing": {"cell_A": [[7.99, 0.0, 0.0], [0.0, 11.3, 0.0], [0.0, 0.0, 8.062]], "symbols": ["Ga", "As", "Ga", "As", "Ga", "As", "Ga", "P", "Ga", "As", "Ga", "As", "Ga", "As", "Ga", "As", "Ga", "As", "Ga", "As", "Ga", "Sb", "Ga", "Sb", "Ga", "As", "Ga", "As", "Ga", "P", "Ga", "As"], "positions_A": [[0.025, -0.02, 1.003], [0.024, 1.395, 3.014], [1.997, 2.88, 3.062], [1.988, 4.271, 1.012], [0.001, -0.01, 5.042], [0.039, 1.397, 7.062], [1.919, 2.951, 7.005], [1.987, 4.282, 5.028], [0.004, 5.679, 1.023], [0.02, 7.075, 3.017], [1.986, 8.477, 3.009], [1.989, 9.844, 1.014], [0.125, 5.716, 5.025], [0.017, 7.074, 7.061], [2.041, 8.457, 7.07], [1.99, 9.846, 5.033], [3.975, -0.086, 1.092], [3.967, 1.395, 3.013], [5.987, 2.757, 2.939], [6.0, 4.273, 1.024], [3.995, -0.074, 4.951], [3.976, 1.4, 7.06], [6.094, 2.83, 7.15], [5.997, 4.266, 5.031], [3.986, 5.692, 0.964], [3.972, 7.068, 3.019], [6.002, 8.447, 3.031], [6.001, 9.846, 1.015], [3.867, 5.727, 5.086], [3.969, 7.071, 7.061], [5.943, 8.431, 7.045], [6.0, 9.847, 5.031]]}}, "superlattice_before_relaxing": {"cell_A": [[7.99, 0.0, 0.0], [0.0, 11.3, 0.0], [0.0, 0.0, 32.432]], "symbols": ["Zn", "Se", "Zn", "Se", "Zn", "Te", "Zn", "Se", "Zn", "Se", "Zn", "Se", "Mg", "Se", "Zn", "Se", "Zn", "Se", "Zn", "Se", "Zn", "Se", "Mg", "Se", "Zn", "Se", "Zn", "Se", "Zn", "Se", "Zn", "Se", "Zn", "Se", "Zn", "Se", "Zn", "Te", "Zn", "Se", "Zn", "Se", "Zn", "Se", "Mg", "Se", "Zn", "Se", "Zn", "Se", "Zn", "Se", "Zn", "Se", "Mg", "Se", "Zn", "Se", "Zn", "Se", "Zn", "Se", "Zn", "Se", "Ga", "As", "Ga", "As", "Ga", "As", "Ga", "P", "Ga", "As", "Ga", "As", "Ga", "As", "Ga", "As", "Ga", "As", "Ga", "As", "Ga", "Sb", "Ga", "Sb", "Ga", "As", "Ga", "As", "Ga", "P", "Ga", "As", "Ga", "As", "Ga", "As", "Ga", "As", "Ga", "P", "Ga", "As", "Ga", "As", "Ga", "As", "Ga", "As", "Ga", "As", "Ga", "As", "Ga", "Sb", "Ga", "Sb", "Ga", "As", "Ga", "As", "Ga", "P", "Ga", "As"], "positions_A": [[0.015, 11.222, 1.111], [0.011, 1.399, 3.057], [2.023, 2.817, 3.048], [2.019, 4.25, 1.038], [0.018, 11.214, 5.002], [0.007, 1.368, 7.133], [2.081, 2.877, 7.153], [2.062, 4.196, 5.085], [0.028, 5.692, 1.042], [0.011, 7.12, 3.012], [2.02, 8.485, 3.045], [2.025, 9.851, 1.036], [0.004, 5.679, 5.096], [0.007, 7.104, 7.2], [2.02, 8.49, 7.148], [2.023, 9.831, 5.08], [3.99, 11.286, 1.038], [4.001, 1.377, 3.051], [5.984, 2.805, 3.033], [5.992, 4.316, 1.105], [3.994, 11.279, 5.078], [3.939, 1.311, 7.14], [5.823, 2.96, 7.136], [5.921, 4.26, 4.993], [3.984, 5.702, 1.047], [3.986, 7.075, 3.057], [5.973, 8.477, 3.042], [5.974, 9.863, 1.034], [3.971, 5.702, 5.068], [4.003, 7.05, 7.135], [5.987, 8.498, 7.147], [5.983, 9.842, 5.079], [0.015, 11.222, 9.265], [0.011, 1.399, 11.211], [2.023, 2.817, 11.202], [2.019, 4.25, 9.192], [0.018, 11.214, 13.156], [0.007, 1.368, 15.287], [2.081, 2.877, 15.307], [2.062, 4.196, 13.239], [0.028, 5.692, 9.196], [0.011, 7.12, 11.166], [2.02, 8.485, 11.199], [2.025, 9.851, 9.19], [0.004, 5.679, 13.25], [0.007, 7.104, 15.354], [2.02, 8.49, 15.303], [2.023, 9.831, 13.234], [3.99, 11.286, 9.192], [4.001, 1.377, 11.205], [5.984, 2.805, 11.187], [5.992, 4.316, 9.259], [3.994, 11.279, 13.232], [3.939, 1.311, 15.294], [5.823, 2.96, 15.291], [5.921, 4.26, 13.148], [3.984, 5.702, 9.201], [3.986, 7.075, 11.211], [5.973, 8.477, 11.196], [5.974, 9.863, 9.188], [3.971, 5.702, 13.222], [4.003, 7.05, 15.289], [5.987, 8.498, 15.301], [5.983, 9.842, 13.233], [0.025, 11.28, 17.311], [0.024, 1.395, 19.322], [1.997, 2.88, 19.37], [1.988, 4.271, 17.321], [0.001, 11.29, 21.35], [0.039, 1.397, 23.37], [1.919, 2.951, 23.314], [1.987, 4.282, 21.336], [0.004, 5.679, 17.331], [0.02, 7.075, 19.325], [1.986, 8.477, 19.317], [1.989, 9.844, 17.322], [0.125, 5.716, 21.333], [0.017, 7.074, 23.37], [2.041, 8.457, 23.378], [1.99, 9.846, 21.341], [3.975, 11.214, 17.4], [3.967, 1.395, 19.321], [5.987, 2.757, 19.248], [6.0, 4.273, 17.333], [3.995, 11.226, 21.26], [3.976, 1.4, 23.369], [6.094, 2.83, 23.458], [5.997, 4.266, 21.34], [3.986, 5.692, 17.272], [3.972, 7.068, 19.327], [6.002, 8.447, 19.34], [6.001, 9.846, 17.323], [3.867, 5.727, 21.394], [3.969, 7.071, 23.37], [5.943, 8.431, 23.354], [6.0, 9.847, 21.339], [0.025, 11.28, 25.373], [0.024, 1.395, 27.384], [1.997, 2.88, 27.432], [1.988, 4.271, 25.383], [0.001, 11.29, 29.412], [0.039, 1.397, 31.432], [1.919, 2.951, 31.376], [1.987, 4.282, 29.398], [0.004, 5.679, 25.393], [0.02, 7.075, 27.387], [1.986, 8.477, 27.379], [1.989, 9.844, 25.384], [0.125, 5.716, 29.395], [0.017, 7.074, 31.431], [2.041, 8.457, 31.44], [1.99, 9.846, 29.403], [3.975, 11.214, 25.462], [3.967, 1.395, 27.383], [5.987, 2.757, 27.31], [6.0, 4.273, 25.395], [3.995, 11.226, 29.321], [3.976, 1.4, 31.431], [6.094, 2.83, 31.52], [5.997, 4.266, 29.402], [3.986, 5.692, 25.334], [3.972, 7.068, 27.389], [6.002, 8.447, 27.402], [6.001, 9.846, 25.385], [3.867, 5.727, 29.456], [3.969, 7.071, 31.431], [5.943, 8.431, 31.415], [6.0, 9.847, 29.401]]}, "superlattice_after_relaxing": {"cell_A": [[7.99, 0.0, 0.0], [0.0, 11.3, 0.0], [0.0, 0.0, 32.432]], "symbols": ["Zn", "Se", "Zn", "Se", "Zn", "Te", "Zn", "Se", "Zn", "Se", "Zn", "Se", "Mg", "Se", "Zn", "Se", "Zn", "Se", "Zn", "Se", "Zn", "Se", "Mg", "Se", "Zn", "Se", "Zn", "Se", "Zn", "Se", "Zn", "Se", "Zn", "Se", "Zn", "Se", "Zn", "Te", "Zn", "Se", "Zn", "Se", "Zn", "Se", "Mg", "Se", "Zn", "Se", "Zn", "Se", "Zn", "Se", "Zn", "Se", "Mg", "Se", "Zn", "Se", "Zn", "Se", "Zn", "Se", "Zn", "Se", "Ga", "As", "Ga", "As", "Ga", "As", "Ga", "P", "Ga", "As", "Ga", "As", "Ga", "As", "Ga", "As", "Ga", "As", "Ga", "As", "Ga", "Sb", "Ga", "Sb", "Ga", "As", "Ga", "As", "Ga", "P", "Ga", "As", "Ga", "As", "Ga", "As", "Ga", "As", "Ga", "P", "Ga", "As", "Ga", "As", "Ga", "As", "Ga", "As", "Ga", "As", "Ga", "As", "Ga", "Sb", "Ga", "Sb", "Ga", "As", "Ga", "As", "Ga", "P", "Ga", "As"], "positions_A": [[0.022, 11.286, 0.946], [-0.0, 1.325, 3.009], [2.015, 2.735, 3.023], [1.993, 4.232, 1.022], [0.011, 11.134, 4.954], [0.011, 1.286, 7.096], [2.078, 2.81, 7.131], [2.072, 4.126, 5.056], [0.007, 5.69, 0.959], [-0.003, 7.023, 3.009], [2.01, 8.367, 3.04], [1.982, 9.792, 1.059], [0.023, 5.604, 5.092], [0.0, 7.026, 7.191], [2.01, 8.414, 7.133], [2.013, 9.742, 5.059], [3.98, 11.183, 1.13], [3.996, 1.298, 3.12], [5.975, 2.731, 3.034], [5.999, 4.24, 1.084], [3.979, 11.195, 5.121], [3.937, 1.248, 7.156], [5.833, 2.879, 7.115], [5.932, 4.196, 4.983], [3.987, 5.708, 0.867], [3.997, 6.979, 2.991], [5.979, 8.397, 3.028], [6.011, 9.799, 1.007], [3.979, 5.637, 5.028], [3.993, 6.974, 7.11], [5.978, 8.419, 7.134], [5.973, 9.764, 5.062], [0.005, 11.152, 9.241], [0.003, 1.325, 11.198], [2.017, 2.746, 11.2], [2.014, 4.174, 9.18], [0.01, 11.127, 13.139], [0.016, 1.33, 15.259], [2.083, 2.886, 15.371], [2.068, 4.123, 13.237], [0.023, 5.611, 9.184], [0.007, 7.041, 11.158], [2.014, 8.408, 11.177], [2.014, 9.776, 9.172], [0.026, 5.615, 13.247], [-0.004, 7.056, 15.353], [2.014, 8.475, 15.342], [2.007, 9.74, 13.212], [3.979, 11.208, 9.19], [3.992, 1.302, 11.201], [5.974, 2.73, 11.151], [5.984, 4.24, 9.226], [3.977, 11.178, 13.206], [3.919, 1.257, 15.246], [5.813, 2.903, 15.219], [5.938, 4.205, 13.093], [3.978, 5.632, 9.185], [3.982, 6.999, 11.208], [5.971, 8.403, 11.19], [5.967, 9.786, 9.176], [3.976, 5.628, 13.232], [4.002, 7.006, 15.305], [5.98, 8.507, 15.368], [5.976, 9.761, 13.227], [0.017, 11.231, 17.482], [0.027, 1.48, 19.37], [2.001, 2.965, 19.405], [2.02, 4.291, 17.34], [-0.0, 11.376, 21.387], [0.043, 1.477, 23.401], [1.928, 3.022, 23.336], [1.986, 4.359, 21.369], [0.012, 5.666, 17.415], [0.033, 7.163, 19.327], [2.0, 8.578, 19.331], [2.01, 9.88, 17.3], [0.125, 5.797, 21.339], [0.022, 7.155, 23.374], [2.045, 8.538, 23.392], [1.99, 9.936, 21.358], [3.971, 11.284, 17.371], [3.97, 1.487, 19.279], [5.994, 2.848, 19.231], [5.986, 4.327, 17.302], [4.005, 11.303, 21.226], [3.987, 1.472, 23.353], [6.1, 2.909, 23.48], [6.005, 4.332, 21.35], [3.998, 5.694, 17.461], [3.967, 7.163, 19.406], [5.996, 8.524, 19.361], [5.975, 9.9, 17.346], [3.874, 5.789, 21.441], [3.973, 7.15, 23.395], [5.946, 8.509, 23.375], [6.009, 9.922, 21.361], [0.03, 11.355, 25.392], [0.026, 1.476, 27.392], [2.003, 2.954, 27.443], [1.995, 4.347, 25.398], [0.001, 11.386, 29.421], [0.055, 1.438, 31.456], [1.937, 2.959, 31.314], [1.992, 4.363, 29.402], [0.011, 5.754, 25.392], [0.025, 7.15, 27.386], [1.993, 8.555, 27.4], [1.994, 9.921, 25.402], [0.125, 5.795, 29.394], [0.026, 7.11, 31.44], [2.037, 8.48, 31.384], [1.993, 9.945, 29.414], [3.979, 11.294, 25.462], [3.972, 1.472, 27.392], [5.99, 2.839, 27.336], [6.001, 4.353, 25.416], [4.001, 11.329, 29.355], [3.971, 1.409, 31.53], [6.091, 2.824, 31.511], [5.999, 4.339, 29.443], [3.989, 5.772, 25.351], [3.978, 7.146, 27.396], [6.007, 8.525, 27.412], [6.005, 9.925, 25.401], [3.871, 5.805, 29.453], [3.966, 7.121, 31.425], [5.95, 8.426, 31.339], [6.003, 9.938, 29.407]]}, "run_times": ["r²SCAN+rVV10 relaxation of a strained layer in VASP, 2 runs (32 atoms): 1,508 to 3,739 s each on 16 vCPUs (AMD EPYC, Intel Xeon).", "r²SCAN and HSE06 levels of a strained layer in VASP, 2 runs (32 atoms): 1,903 to 1,957 s each on 16 vCPUs (AMD EPYC).", "r²SCAN levels of a strained layer, without and with spin–orbit coupling, in VASP, 2 runs (32 atoms): 1,026 to 1,039 s each on 16 vCPUs (AMD EPYC).", "r²SCAN relaxation of the superlattice in VASP (128 atoms): 4,378 s on 60 vCPUs (AMD EPYC)."]}